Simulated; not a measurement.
{"formula": "C19H16FN3O", "space_group": "P-1", "property": "spin–orbit splittings at the band edges", "method": {"name": "r²SCAN with spin–orbit coupling", "program": "dft", "known_error": "In our tests on 11 semiconductors with no atom heavier than tellurium, r²SCAN's split-off energies were typically 5% under the measured ones (in Carrier and Wei, arXiv:cond-mat/0403409), while its gaps are usually too narrow, and its spin splittings have had only one test against measurement (Sakano et al., arXiv:1205.3005)."}, "notes": ["The bands, and so the gap, were made self-consistent with spin–orbit coupling, with no atom moved.", "The crystal has an inversion, which with time reversal keeps every level twofold, so no band's spins are split.", "Coordinates of k are in the reciprocal axes of the conventional cell.", "The remaining notes are on the crystal's structure and ground state.", "In a crystal of molecules, the gap in r²SCAN+rVV10 was typically 35 to 45% narrower than by G₀W₀ in our tests."], "values": {"r²SCAN_gap_without_the_coupling_eV": 2.7, "r²SCAN_gap_with_the_coupling_eV": 2.7, "valence_top_at": "near k = (0, 0.5, −0.33)", "conduction_bottom_at": "Γ", "valence_spin_splitting_meV": 0, "valence_spin_splitting_coefficient_α_eV_Å": 0, "conduction_spin_splitting_meV": 0, "conduction_spin_splitting_coefficient_α_eV_Å": 0}, "structure": {"cell": {"a": 6.216, "b": 10.277, "c": 11.816, "alpha": 100.93, "beta": 93.27, "gamma": 92.8}, "sites": [["C", "2i", 0.008, 0.1729, 0.4386], ["C", "2i", -0.0085, 0.6051, 0.8717], ["C", "2i", 0.0326, 0.1813, 0.5539], ["C", "2i", 0.0318, 0.5578, 0.7573], ["C", "2i", 0.0961, 0.1119, 0.2363], ["C", "2i", 0.0987, 0.766, 0.2482], ["C", "2i", 0.1404, 0.7728, 0.3723], ["C", "2i", 0.1591, 0.1243, 0.3541], ["C", "2i", 0.1546, 0.6775, 0.9462], ["C", "2i", 0.2304, 0.0609, 0.1512], ["C", "2i", 0.2278, 0.713, 0.1606], ["C", "2i", 0.2338, 0.58, 0.7162], ["C", "2i", 0.2829, 0.5227, 0.595], ["C", "2i", 0.3644, 0.0849, 0.3852], ["C", "2i", 0.3555, 0.7054, 0.9068], ["C", "2i", 0.3929, 0.6562, 0.7924], ["C", "2i", 0.4283, 0.0205, 0.1862], ["C", "2i", 0.4359, 0.651, 0.1656], ["C", "2i", 0.4987, 0.0317, 0.3014], ["H", "2i", 0.062, 0.858, 0.7884], ["H", "2i", 0.0955, 0.4985, 0.3012], ["H", "2i", 0.1647, 0.4129, 0.096], ["H", "2i", 0.1441, 0.797, 0.5954], ["H", "2i", 0.1789, 0.1547, 0.596], ["H", "2i", 0.1423, 0.4674, 0.5464], ["H", "2i", 0.1845, 0.0529, 0.0601], ["H", "2i", 0.3367, 0.6003, 0.5493], ["H", "2i", 0.3439, 1.0017, 0.6779], ["H", "2i", 0.4117, 0.4536, 0.5945], ["H", "2i", 0.42, 0.0975, 0.4753], ["H", "2i", 0.4308, 0.2736, 0.8097], ["H", "2i", 0.4673, 0.5899, 0.0829], ["H", "2i", 0.4369, 0.5913, 0.2326], ["H", "2i", 0.48, 0.7652, 0.9645], ["H", "2i", 0.4505, 0.3223, 0.2386], ["O", "2i", 0.3143, 0.7383, 0.4096], ["N", "2i", 0.0804, 0.2204, 0.9116], ["N", "2i", 0.0851, 0.1955, 0.8007], ["N", "2i", 0.1113, 0.7234, 0.0631], ["F", "2i", 0.4389, 0.0312, 0.8943]], "relaxed_in": "r²SCAN+rVV10", "starting_structure": "a measured one from the Crystallography Open Database"}, "ground_state": {"method": "r²SCAN+rVV10", "program": "dft", "energy_above_hull_meV_per_atom": 255, "magnetic_order": "none"}, "notes_on_the_results": {"notes": ["Without the coupling, neither edge is a threefold level that lies clear of the other bands, so no split-off energy is given.", "The remaining notes are on the crystal's structure and ground state.", "Its volume ends 8% smaller than in the measured structure from which it began. The calculation leaves out thermal and zero-point expansion."]}, "run_times": {"this_property": ["r²SCAN single point, 2 runs (80 atoms): 19 s (16 k-points) and 39 s (60 k-points) on 16 vCPUs (Intel Xeon).", "r²SCAN single point with band energies, 2 runs (80 atoms, 16 k-points): 13 s (bands at 30 k-points) and 27 s (bands at 67 k-points) on 16 vCPUs (AMD EPYC).", "r²SCAN+SOC single point with band energies (80 atoms, 16 k-points, with a search for the band edges over many further k-points): 28 s on 16 vCPUs (AMD EPYC).", "Together these used 34 vCPU-minutes."]}}